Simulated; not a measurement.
{"material": "amorphous Ge₉Se₉₁", "family": "infrared chalcogenide glasses", "design": {"base": "Se", "second": "Ge", "second_percent": 9, "third": null, "third_percent": 0, "fourth": null, "fourth_percent": 0}, "nominal_atomic_percent": {"Ge": 9.0, "Se": 91.0}, "method": "One cell of this glass, which learned potentials quenched from the melt and DFT then relaxed. One cell's values scatter about the glass's. The melts were cooled under a load, which was chosen to bring six trial glasses near their measured densities. So fast a quench leaves more disorder than a real glass has, and the composition may really crystallise or unmix. VASP then calculated the cells in r²SCAN+rVV10 at one k-point, without spin. A cell counts as relaxed if no force is over 0.15 eV/Å. A learned potential proposes how the ions follow a strain or a field, and directions in which it slides are pinned. That can leave one cell's modulus a fifth too high. The moduli are Voigt's averages, an upper bound. Neighbours are counted within 0.4 Å of the sum of their covalent radii but not across four-membered rings, and their means are over the atoms. The mean bond length averages each kind of bond's median. The formation energy is from the elements' crystals and molecules, whose runs had their own cutoff and k-meshes, with no correction. The electrons' responses are plain r²SCAN's. The spectrum is of independent electrons on a finer mesh, with the empty bands raised by HSE06's shift. Tauc's line is fitted where α is 100,000 to 400,000 per cm. The index is at 1550 nm, from that spectrum alone. The index leaves out the defects' absorption, below the Tauc gap or under 0.25 eV in r²SCAN. A nearly gapless cell's index can be a fifth from the others'.", "check_against_measurements": {"summary": "Against measurements on chalcogenide films and glasses, this method's mean error, and its root-mean-square error in a change, were: density 3% low and 4% (32 cases, and 1 with no value); Young's modulus 14% low and 20% (32 cases); index 7% high and 11% (18 cases); dielectric constant κ 4% high and 24% (8 cases, and 2 with no value); Tauc gap 22% low and 29% (27 cases). Over amorphous materials of all sorts, they were 1% high and 2% for 50 bond lengths, and 1% high and 13% for 53 coordination numbers. Between like materials the Tauc gap did no better than predicting no change. There were too few cases to judge dielectric constant κ. No formation energy or thermal conductivity was compared.", "properties": {"density": {"bar": "met", "least_change_taken_as_resolved": "10%"}, "Young's modulus": {"bar": "missed, with an error in a change of 20%, against a bar of 13% and 44% for predicting no change", "least_change_taken_as_resolved": "22%"}, "refractive index": {"bar": "missed, with an error in a change of 11%, against a bar of 3.5% and 22% for predicting no change", "least_change_taken_as_resolved": "13%"}, "mean bond length": {"bar": "missed, with an error in a change of 2.7% among films, against a bar of 2% and 22% for predicting no change", "least_change_taken_as_resolved": "4%"}, "mean coordination number": {"bar": "missed, with an error in a change of 13% (15% among films), against a bar of 10% and 69% for predicting no change", "least_change_taken_as_resolved": "17%"}}, "failed": {"Tauc gap, between like materials": "an error in a change of 29%, against a bar of 9% and 24% for predicting no change"}}, "atoms_in_the_cell": {"Ge": 9, "Se": 91}, "density_g_per_cm3": 4.179, "youngs_modulus_gpa": 12.13, "mean_coordination": 2.18, "mean_bond_length_angstrom": 2.366, "formation_energy_ev_per_atom": 0.006, "static_dielectric_constant": 7.344, "refractive_index": 2.526, "tauc_gap_ev": 1.615, "bulk_modulus_gpa": 10.063, "shear_modulus_gpa": 4.669, "electronic_dielectric_constant": 6.341, "hse06_gap_between_levels_at_gamma_ev": 1.852, "failures": [], "structure_from_the_learned_potential": {"cubic_cell_side_angstrom": 14.578, "positions_angstrom": {"Ge": [[1.089, 13.287, 11.405], [12.139, 0.362, 7.009], [2.503, 6.352, 9.374], [7.774, 8.214, 3.799], [0.304, 10.71, 12.89], [6.764, 11.345, 2.401], [10.216, 9.425, 5.803], [10.754, 8.13, 9.299], [3.111, 6.016, 6.026]], "Se": [[5.687, 14.514, 3.501], [2.461, 3.314, 0.199], [8.832, 4.915, 1.123], [12.884, 14.486, 2.788], [8.456, 9.681, 2.087], [7.23, 12.923, 4.158], [10.019, 2.136, 2.887], [0.5, 12.924, 5.905], [1.196, 3.192, 9.15], [10.681, 0.537, 11.503], [6.482, 9.317, 5.479], [6.369, 6.691, 2.697], [2.944, 5.183, 1.495], [12.968, 9.283, 3.827], [1.055, 1.911, 1.547], [1.577, 6.974, 0.751], [2.435, 11.412, 8.494], [9.216, 8.161, 12.283], [1.463, 0.872, 12.37], [10.35, 13.38, 9.888], [12.387, 5.546, 6.235], [14.221, 0.558, 5.864], [13.551, 4.519, 14.127], [8.765, 1.842, 11.627], [4.66, 8.631, 14.061], [5.003, 1.335, 13.226], [12.172, 8.208, 1.891], [12.1, 13.919, 0.611], [0.665, 12.116, 3.741], [5.328, 3.448, 12.029], [5.421, 3.282, 2.548], [12.788, 2.348, 13.626], [3.271, 2.068, 9.595], [5.898, 12.678, 8.298], [1.295, 6.703, 7.372], [8.123, 5.476, 13.588], [8.228, 10.658, 6.332], [5.754, 5.112, 13.541], [11.759, 9.41, 7.578], [1.869, 14.354, 0.993], [10.429, 14.387, 5.436], [0.641, 9.145, 9.912], [12.485, 5.412, 3.875], [10.32, 12.459, 0.855], [11.492, 5.026, 11.12], [6.284, 4.764, 4.14], [14.163, 8.654, 11.921], [5.141, 14.565, 11.353], [10.359, 9.755, 10.984], [9.674, 2.719, 0.654], [2.632, 7.666, 13.375], [4.085, 11.989, 6.971], [4.698, 10.233, 2.823], [2.99, 7.386, 4.076], [12.485, 6.51, 9.614], [2.454, 11.568, 12.337], [13.52, 12.449, 11.991], [5.151, 6.584, 7.117], [8.412, 13.975, 0.627], [7.843, 2.169, 6.535], [12.392, 10.021, 0.422], [14.032, 1.892, 11.686], [4.591, 2.696, 6.087], [3.646, 1.098, 7.525], [6.664, 12.461, 0.279], [9.639, 7.289, 4.934], [1.355, 13.459, 9.022], [12.354, 2.19, 3.045], [10.773, 3.898, 6.718], [12.429, 13.38, 8.812], [0.132, 10.475, 0.651], [11.354, 10.883, 4.322], [6.394, 11.201, 11.536], [11.757, 5.81, 13.307], [1.3, 4.855, 10.793], [11.759, 2.391, 8.202], [6.859, 10.759, 9.255], [2.606, 13.241, 2.892], [6.931, 1.512, 2.156], [2.676, 3.774, 5.286], [2.9, 8.531, 10.221], [8.692, 6.949, 8.867], [0.118, 4.92, 3.343], [4.598, 5.286, 8.999], [8.525, 14.477, 6.783], [8.74, 3.574, 10.008], [7.488, 7.731, 10.761], [3.895, 10.554, 0.634], [0.68, 7.173, 4.035], [7.014, 2.817, 8.616], [7.206, 13.393, 11.557]]}}, "structure_relaxed_by_dft": {"cubic_cell_side_angstrom": 14.605, "positions_angstrom": {"Ge": [[1.12, 13.412, 11.415], [12.176, 0.369, 7.049], [2.546, 6.37, 9.397], [7.786, 8.221, 3.662], [0.366, 10.828, 12.943], [6.807, 11.405, 2.329], [10.096, 9.379, 5.821], [10.659, 8.165, 9.381], [3.178, 5.967, 6.021]], "Se": [[5.767, 14.544, 3.512], [2.367, 3.267, 0.175], [8.912, 4.829, 1.102], [12.919, 14.511, 2.847], [8.477, 9.706, 1.97], [7.331, 12.941, 4.1], [9.992, 2.053, 2.908], [0.517, 12.971, 5.916], [1.276, 3.211, 9.103], [10.67, 0.537, 11.501], [6.397, 9.298, 5.283], [6.423, 6.645, 2.566], [2.974, 5.166, 1.411], [12.959, 9.297, 3.934], [0.981, 1.919, 1.594], [1.63, 6.964, 0.69], [2.419, 11.469, 8.559], [9.126, 8.162, 12.439], [1.489, 0.991, 12.349], [10.39, 13.381, 9.917], [12.41, 5.589, 6.275], [14.261, 0.574, 5.886], [13.549, 4.541, 14.136], [8.717, 1.803, 11.62], [4.736, 8.623, 14.019], [4.894, 1.212, 13.182], [12.343, 8.246, 1.898], [12.2, 13.94, 0.659], [0.636, 12.169, 3.723], [5.111, 3.413, 12.178], [5.349, 3.249, 2.672], [12.827, 2.348, 13.68], [3.329, 2.046, 9.595], [5.944, 12.669, 8.359], [1.378, 6.718, 7.371], [8.133, 5.353, 13.593], [8.081, 10.558, 6.357], [5.777, 4.975, 13.738], [11.582, 9.511, 7.646], [1.821, 14.404, 1.002], [10.427, 14.359, 5.53], [0.634, 9.176, 9.942], [12.548, 5.463, 3.902], [10.357, 12.56, 0.921], [11.476, 5.043, 11.123], [6.352, 4.793, 4.115], [14.192, 8.772, 11.978], [5.206, 14.546, 11.267], [10.282, 9.744, 11.119], [9.786, 2.642, 0.654], [2.694, 7.696, 13.33], [4.107, 11.989, 7.057], [4.727, 10.299, 2.705], [3.087, 7.35, 4.061], [12.441, 6.582, 9.638], [2.501, 11.669, 12.297], [13.597, 12.58, 12.077], [5.23, 6.472, 7.136], [8.455, 14.049, 0.573], [7.941, 2.26, 6.486], [12.536, 10.12, 0.52], [14.039, 1.949, 11.701], [4.55, 2.583, 6.014], [3.611, 1.055, 7.521], [6.74, 12.494, 0.192], [9.59, 7.257, 4.878], [1.297, 13.517, 9.015], [12.317, 2.187, 3.155], [10.8, 3.94, 6.766], [12.507, 13.462, 8.884], [0.256, 10.586, 0.692], [11.277, 10.848, 4.365], [6.535, 11.233, 11.641], [11.712, 5.788, 13.318], [1.283, 4.846, 10.759], [11.818, 2.41, 8.223], [6.853, 10.724, 9.323], [2.583, 13.267, 2.881], [6.874, 1.538, 2.071], [2.657, 3.753, 5.249], [2.905, 8.567, 10.242], [8.633, 6.924, 9.038], [0.142, 4.969, 3.354], [4.667, 5.332, 9.119], [8.512, 14.584, 6.841], [8.66, 3.565, 10.041], [7.408, 7.733, 10.919], [4.01, 10.62, 0.475], [0.773, 7.228, 4.037], [6.995, 2.874, 8.535], [7.312, 13.425, 11.562]]}}, "run_times": ["melt and quench on a learned NEP in LAMMPS, and an anneal on PET-MAD-S 1.6, 6 runs (100 atoms): 666 to 1,115 s each on 4 vCPUs (AMD EPYC, Intel Xeon).", "r²SCAN+rVV10 relaxation in VASP, 6 runs (100 atoms): 445 to 2,414 s each on 16 vCPUs (AMD EPYC, Intel Xeon).", "r²SCAN response to a field in VASP, 4 runs (100 atoms): 1,702 to 2,681 s each on 16 vCPUs (AMD EPYC).", "r²SCAN+rVV10 force constants in VASP, 4 runs (100 atoms): 640 to 762 s each on 16 vCPUs (AMD EPYC).", "r²SCAN+rVV10 elastic constants in VASP, 6 runs (100 atoms): 653 to 1,167 s each on 16 vCPUs (AMD EPYC, Intel Xeon).", "HSE06 levels in VASP, 4 runs (100 atoms): 159 to 277 s each on 16 vCPUs (AMD EPYC).", "r²SCAN optical spectrum in VASP, 4 runs (100 atoms): 412 to 690 s each on 16 vCPUs (AMD EPYC, Intel Xeon)."]}